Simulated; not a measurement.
{"formula": "CoPS3", "space_group": "C2/m", "property": "the elastic constants, and the bulk, shear and Young's moduli, in HSE06+D3", "method": {"name": "small strains in HSE06, starting from the crystal as relaxed in HSE06+D3", "program": "dft", "run_in": "HSE06+D3", "as_run": ["The DFT code strained the relaxed crystal in HSE06+D3. Its stresses aren't corrected for its coarse k-mesh, since we make no such correction for a magnetic insulator."], "by_quantity": ["bulk modulus: HSE06+D3, Hill's mean; near a switch in D3", "elastic constant C₁₁, elastic constant C₁₂, elastic constant C₁₃, elastic constant C₃₃, elastic constant C₄₄, elastic constant C₆₆, isotropic Poisson's ratio, isotropic shear modulus, isotropic Young's modulus: HSE06+D3; near a switch in D3"], "in_general": "The crystal is relaxed in HSE06, with D3 dispersion if its ground state is in HSE06+D3 or has layers, chains or molecules, and strained slightly along each independent direction, in its magnetic order. Each cell's atoms are relaxed on a coarse k-mesh, and r²SCAN's change of stress on a fine one corrects for that, except in magnetic, correlated or nearly gapless insulators. The moduli are Hill's means at 0 K. The DFT code relaxes the crystal and each strained cell's atoms, and gives the stresses. Our own scripts combine them and fit the constants."}, "notes": ["The DFT code strained the relaxed crystal in HSE06+D3. Its stresses aren't corrected for its coarse k-mesh, since we make no such correction for a magnetic insulator."], "caution": "Some of these results are doubtful; see the notes after them.", "values": {"bulk_modulus_in_HSE06+D3_in_GPa": "43 (near a switch in D3)", "shear_modulus_in_HSE06+D3_in_GPa": "27 (near a switch in D3)", "Young's_modulus_in_HSE06+D3_in_GPa": "67 (near a switch in D3)"}, "structure": {"cell": {"a": 5.844, "b": 10.14, "c": 6.491, "beta": 107.58}, "sites": [["Co", "4g", 0, 0.1677, 0], ["P", "4i", 0.4407, 0, 0.8257], ["S", "4i", 0.2468, 0, 0.2486], ["S", "8j", 0.2476, 0.1683, 0.7496]], "relaxed_in": "HSE06+D3", "starting_structure": "a calculated one from the Materials Project"}, "notes_on_the_results": {"notes": ["Elastic constants in GPa (atoms relaxed under strains of about 1%, x along a and y in the plane of a and b): C₁₁ = 145, C₁₂ = 41.2, C₁₃ = 7.9, C₂₂ = 147, C₂₃ = 8.9, C₃₃ = 48.6, C₄₄ = 10.9, C₅₅ = 12.4, C₆₆ = 52.2, C₁₅ = 1.7, C₂₅ = −2.0, C₃₅ = 0.1, C₄₆ = −2.5.", "A polycrystal, by Hill's mean: bulk modulus 43.2 GPa, shear modulus 27.1 GPa, Young's modulus 67.2 GPa, Poisson's ratio 0.24. The crystal is so anisotropic that the mean is only a rough guide, since Reuss's and Voigt's bounds put the bulk modulus between 35.7 and 50.7 GPa and the shear modulus between 20.3 and 33.9 GPa."], "on_the_method": {"caveats": ["D3's coefficients change steeply with this crystal's size, which may have given it a false cell, energy, modulus or magnetic order."]}}, "run_times": {"this_calculation": ["HSE06+D3 relaxation in a fixed cell for the elastic constants, 5 runs (20 atoms, 36 k-points, spin-polarised): from 71 s to 82 s (both of those: 5 steps) on 16 vCPUs, summing to 6.4 min.", "HSE06+D3 relaxation in a fixed cell for the elastic constants, 4 runs (20 atoms, 36 k-points, spin-polarised, 5 steps): 60 s to 2.7 min each on 32 vCPUs, summing to 7.2 min.", "Together these used 5.5 vCPU-hours."]}}